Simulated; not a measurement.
{"series": "the N vacancy in a stack of Al₀.₅Ga₀.₅N on GaN(0001), by its depth at interface 2, the N face, (000-1), of GaN against Al₀.₅Ga₀.₅N", "what_changes": "its depth, and with it the local bonds and strain, and the potential of any built-in field, which in a glass is an accident of this small cell", "about": "These values are gathered from the members' own records, and the series may have further members that aren't given here. A pair of members is compared in the methods that have both. The methods disagree on it if two put it in opposite orders, each by more than any stated margin, and it's otherwise too close to tell if one is within that margin. Signs are counted likewise. A percentage is null where the mean size is within the margin. Agreement between methods doesn't show that they're right.", "quantities": [{"quantity": "the level +3/+2, in eV over the valence edge of GaN", "methods_and_checks": ["Plane-wave PAW DFT, with waves that fade out about a cutoff of 510 eV and end at 561, the one k-point (¼, ¼, ¼) and 0.01 eV of Gaussian smearing. The meta-GGA r²SCAN and the screened hybrid HSE06 each relaxed all the atoms, at a fixed lattice. Each cell is a periodic stack of 200 to 350 atoms or so, and a charge's images are corrected for in a model of layered dielectrics. Each charge has the lowest form that a search found near that site with the charge kept at the defect. Where a level lies outside the stack's gap, one of its charges is only metastable, and may lie several eV over a form that gives its carrier to the bands. A layer's band edges are calculated apart, in the same functional on a k-mesh, and lined up by the potential at its inner atoms. They are the bulk material's, and lack a thin layer's confinement, though a monolayer's are those of the lone sheet. A crystal's have r²SCAN's shift from spin–orbit coupling, which nothing else has, and a glass's lie in the tails of its bands. Against 10 measured levels of dangling bonds at Si and SiC under SiO₂, HSE06 was 0.58 eV off on average (28% of the gap). That failed our check, as it did no better between like cases than predicting no change. On Si its +1/0 levels were on average 0.31 eV too low (28%), and its 0/−1 levels 0.13 eV too high (12%). On SiC those of a C adatom over a second-layer C, which may not be the measured centre, were 2.01 eV too high (62%). Against 46 measured levels of main-group defects in bulk crystals, placed in the middle of such stacks' channels, HSE06 gave a value for 43, and was 0.13 eV off on average (7% of the gap). That missed our marks, but beat predicting no change between like cases. Against 24 measured levels of transition metals placed likewise, HSE06 was 0.18 eV off on average (13% of the gap). That passed our check. Against 7 measured valence offsets of heterojunctions, HSE06 was 0.12 eV off on average (23% of their size). That missed our marks, but beat predicting no change between like cases. HSE06's isotropic hyperfine couplings were a median of 22% from 9 measured ones. That missed our marks, but beat predicting no change between like cases."], "members": [{"member": "6.1 Å into the Al₀.₅Ga₀.₅N from interface 1, the Ga face, (0001), of GaN under Al₀.₅Ga₀.₅N (at N233, which was bonded to two Al and two Ga)", "note": "In HSE06 these two charges are never the lowest together. Its own record counts from the other face of GaN, whose edge differs by -0.25 eV in HSE06.", "HSE06": 0.34, "HISS": 0.74, "TASK": -0.2, "r²SCAN": -0.27}, {"member": "4.1 Å into the Al₀.₅Ga₀.₅N from interface 2, the N face, (000-1), of GaN against Al₀.₅Ga₀.₅N (at N270, which was bonded to two Al and two Ga)", "note": "In HSE06 these two charges are never the lowest together.", "HSE06": 0.42, "HISS": 0.81, "TASK": -0.12, "r²SCAN": -0.2}, {"member": "1.5 Å into the Al₀.₅Ga₀.₅N from interface 2, the N face, (000-1), of GaN against Al₀.₅Ga₀.₅N (at N297, which was bonded to two Al and two Ga)", "note": "In HSE06 these two charges are never the lowest together.", "HSE06": 0.49, "HISS": 0.87, "TASK": -0.04, "r²SCAN": -0.12}, {"member": "0.9 Å into the GaN from interface 2, the N face, (000-1), of GaN against Al₀.₅Ga₀.₅N (at N1, which was bonded to three Ga and one Al)", "note": "In HSE06 these two charges are never the lowest together.", "HSE06": 0.64, "HISS": 1.04, "TASK": 0.19, "r²SCAN": 0.05}, {"member": "3.6 Å into the GaN from interface 2, the N face, (000-1), of GaN against Al₀.₅Ga₀.₅N (at N41, which was bonded to four Ga)", "note": "In HSE06 these two charges are never the lowest together.", "HSE06": 0.55, "HISS": 0.94, "TASK": 0.06, "r²SCAN": -0.05}, {"member": "6.2 Å into the GaN from interface 2, the N face, (000-1), of GaN against Al₀.₅Ga₀.₅N (at N65, which was bonded to four Ga)", "note": "In HSE06 these two charges are never the lowest together.", "HSE06": 0.5, "HISS": 0.9, "TASK": 0.03, "r²SCAN": -0.09}], "agreement": {"margin": 0.05, "HISS against HSE06": {"on_each_member's_sign": {"agree": 6, "disagree": 0}, "on_each_pair's_order": {"agree": 13, "disagree": 0, "too_close_to_tell": 2}, "mean_difference": 0.393, "mean_absolute_difference_as_percent_of_the_mean_size": 80.3, "mean_absolute_difference_in_changes_between_members_as_percent_of_their_mean_size": 7.4}, "TASK against HSE06": {"on_each_member's_sign": {"agree": 2, "disagree": 2, "too_close_to_tell": 2}, "on_each_pair's_order": {"agree": 13, "disagree": 0, "too_close_to_tell": 2}, "mean_difference": -0.503, "mean_absolute_difference_as_percent_of_the_mean_size": 102.7, "mean_absolute_difference_in_changes_between_members_as_percent_of_their_mean_size": 36.8}, "r²SCAN against HSE06": {"on_each_member's_sign": {"agree": 0, "disagree": 4, "too_close_to_tell": 2}, "on_each_pair's_order": {"agree": 13, "disagree": 0, "too_close_to_tell": 2}, "mean_difference": -0.603, "mean_absolute_difference_as_percent_of_the_mean_size": 123.1, "mean_absolute_difference_in_changes_between_members_as_percent_of_their_mean_size": 11.6}}}, {"quantity": "the level +3/+1, in eV over the valence edge of GaN", "methods_and_checks": ["Plane-wave PAW DFT, with waves that fade out about a cutoff of 510 eV and end at 561, the one k-point (¼, ¼, ¼) and 0.01 eV of Gaussian smearing. The meta-GGA r²SCAN and the screened hybrid HSE06 each relaxed all the atoms, at a fixed lattice. Each cell is a periodic stack of 200 to 350 atoms or so, and a charge's images are corrected for in a model of layered dielectrics. Each charge has the lowest form that a search found near that site with the charge kept at the defect. Where a level lies outside the stack's gap, one of its charges is only metastable, and may lie several eV over a form that gives its carrier to the bands. A layer's band edges are calculated apart, in the same functional on a k-mesh, and lined up by the potential at its inner atoms. They are the bulk material's, and lack a thin layer's confinement, though a monolayer's are those of the lone sheet. A crystal's have r²SCAN's shift from spin–orbit coupling, which nothing else has, and a glass's lie in the tails of its bands. Against 10 measured levels of dangling bonds at Si and SiC under SiO₂, HSE06 was 0.58 eV off on average (28% of the gap). That failed our check, as it did no better between like cases than predicting no change. On Si its +1/0 levels were on average 0.31 eV too low (28%), and its 0/−1 levels 0.13 eV too high (12%). On SiC those of a C adatom over a second-layer C, which may not be the measured centre, were 2.01 eV too high (62%). Against 46 measured levels of main-group defects in bulk crystals, placed in the middle of such stacks' channels, HSE06 gave a value for 43, and was 0.13 eV off on average (7% of the gap). That missed our marks, but beat predicting no change between like cases. Against 24 measured levels of transition metals placed likewise, HSE06 was 0.18 eV off on average (13% of the gap). That passed our check. Against 7 measured valence offsets of heterojunctions, HSE06 was 0.12 eV off on average (23% of their size). That missed our marks, but beat predicting no change between like cases. HSE06's isotropic hyperfine couplings were a median of 22% from 9 measured ones. That missed our marks, but beat predicting no change between like cases."], "members": [{"member": "6.1 Å into the Al₀.₅Ga₀.₅N from interface 1, the Ga face, (0001), of GaN under Al₀.₅Ga₀.₅N (at N233, which was bonded to two Al and two Ga)", "note": "Its own record counts from the other face of GaN, whose edge differs by -0.25 eV in HSE06.", "HSE06": 0.3, "HISS": 0.72, "TASK": -0.28, "r²SCAN": -0.26}, {"member": "4.1 Å into the Al₀.₅Ga₀.₅N from interface 2, the N face, (000-1), of GaN against Al₀.₅Ga₀.₅N (at N270, which was bonded to two Al and two Ga)", "HSE06": 0.37, "HISS": 0.79, "TASK": -0.22, "r²SCAN": -0.2}, {"member": "1.5 Å into the Al₀.₅Ga₀.₅N from interface 2, the N face, (000-1), of GaN against Al₀.₅Ga₀.₅N (at N297, which was bonded to two Al and two Ga)", "HSE06": 0.44, "HISS": 0.84, "TASK": -0.14, "r²SCAN": -0.13}, {"member": "0.9 Å into the GaN from interface 2, the N face, (000-1), of GaN against Al₀.₅Ga₀.₅N (at N1, which was bonded to three Ga and one Al)", "HSE06": 0.54, "HISS": 0.95, "TASK": 0.05, "r²SCAN": -0.02}, {"member": "3.6 Å into the GaN from interface 2, the N face, (000-1), of GaN against Al₀.₅Ga₀.₅N (at N41, which was bonded to four Ga)", "HSE06": 0.49, "HISS": 0.9, "TASK": -0.03, "r²SCAN": -0.08}, {"member": "6.2 Å into the GaN from interface 2, the N face, (000-1), of GaN against Al₀.₅Ga₀.₅N (at N65, which was bonded to four Ga)", "HSE06": 0.45, "HISS": 0.87, "TASK": -0.05, "r²SCAN": -0.11}], "agreement": {"margin": 0.05, "HISS against HSE06": {"on_each_member's_sign": {"agree": 6, "disagree": 0}, "on_each_pair's_order": {"agree": 10, "disagree": 0, "too_close_to_tell": 5}, "mean_difference": 0.413, "mean_absolute_difference_as_percent_of_the_mean_size": 95.8, "mean_absolute_difference_in_changes_between_members_as_percent_of_their_mean_size": 8.9}, "TASK against HSE06": {"on_each_member's_sign": {"agree": 0, "disagree": 3, "too_close_to_tell": 3}, "on_each_pair's_order": {"agree": 11, "disagree": 0, "too_close_to_tell": 4}, "mean_difference": -0.543, "mean_absolute_difference_as_percent_of_the_mean_size": 125.9, "mean_absolute_difference_in_changes_between_members_as_percent_of_their_mean_size": 51.0}, "r²SCAN against HSE06": {"on_each_member's_sign": {"agree": 0, "disagree": 5, "too_close_to_tell": 1}, "on_each_pair's_order": {"agree": 11, "disagree": 0, "too_close_to_tell": 4}, "mean_difference": -0.565, "mean_absolute_difference_as_percent_of_the_mean_size": 130.9, "mean_absolute_difference_in_changes_between_members_as_percent_of_their_mean_size": 5.7}}}, {"quantity": "the level +2/+1, in eV over the valence edge of GaN", "methods_and_checks": ["Plane-wave PAW DFT, with waves that fade out about a cutoff of 510 eV and end at 561, the one k-point (¼, ¼, ¼) and 0.01 eV of Gaussian smearing. The meta-GGA r²SCAN and the screened hybrid HSE06 each relaxed all the atoms, at a fixed lattice. Each cell is a periodic stack of 200 to 350 atoms or so, and a charge's images are corrected for in a model of layered dielectrics. Each charge has the lowest form that a search found near that site with the charge kept at the defect. Where a level lies outside the stack's gap, one of its charges is only metastable, and may lie several eV over a form that gives its carrier to the bands. A layer's band edges are calculated apart, in the same functional on a k-mesh, and lined up by the potential at its inner atoms. They are the bulk material's, and lack a thin layer's confinement, though a monolayer's are those of the lone sheet. A crystal's have r²SCAN's shift from spin–orbit coupling, which nothing else has, and a glass's lie in the tails of its bands. Against 10 measured levels of dangling bonds at Si and SiC under SiO₂, HSE06 was 0.58 eV off on average (28% of the gap). That failed our check, as it did no better between like cases than predicting no change. On Si its +1/0 levels were on average 0.31 eV too low (28%), and its 0/−1 levels 0.13 eV too high (12%). On SiC those of a C adatom over a second-layer C, which may not be the measured centre, were 2.01 eV too high (62%). Against 46 measured levels of main-group defects in bulk crystals, placed in the middle of such stacks' channels, HSE06 gave a value for 43, and was 0.13 eV off on average (7% of the gap). That missed our marks, but beat predicting no change between like cases. Against 24 measured levels of transition metals placed likewise, HSE06 was 0.18 eV off on average (13% of the gap). That passed our check. Against 7 measured valence offsets of heterojunctions, HSE06 was 0.12 eV off on average (23% of their size). That missed our marks, but beat predicting no change between like cases. HSE06's isotropic hyperfine couplings were a median of 22% from 9 measured ones. That missed our marks, but beat predicting no change between like cases."], "members": [{"member": "6.1 Å into the Al₀.₅Ga₀.₅N from interface 1, the Ga face, (0001), of GaN under Al₀.₅Ga₀.₅N (at N233, which was bonded to two Al and two Ga)", "note": "In HSE06 these two charges are never the lowest together. Its own record counts from the other face of GaN, whose edge differs by -0.25 eV in HSE06.", "HSE06": 0.26, "HISS": 0.7, "TASK": -0.37, "r²SCAN": -0.26}, {"member": "4.1 Å into the Al₀.₅Ga₀.₅N from interface 2, the N face, (000-1), of GaN against Al₀.₅Ga₀.₅N (at N270, which was bonded to two Al and two Ga)", "note": "In HSE06 these two charges are never the lowest together.", "HSE06": 0.33, "HISS": 0.77, "TASK": -0.31, "r²SCAN": -0.2}, {"member": "1.5 Å into the Al₀.₅Ga₀.₅N from interface 2, the N face, (000-1), of GaN against Al₀.₅Ga₀.₅N (at N297, which was bonded to two Al and two Ga)", "note": "In HSE06 these two charges are never the lowest together.", "HSE06": 0.39, "HISS": 0.82, "TASK": -0.24, "r²SCAN": -0.14}, {"member": "0.9 Å into the GaN from interface 2, the N face, (000-1), of GaN against Al₀.₅Ga₀.₅N (at N1, which was bonded to three Ga and one Al)", "note": "In HSE06 these two charges are never the lowest together.", "HSE06": 0.44, "HISS": 0.87, "TASK": -0.09, "r²SCAN": -0.08}, {"member": "3.6 Å into the GaN from interface 2, the N face, (000-1), of GaN against Al₀.₅Ga₀.₅N (at N41, which was bonded to four Ga)", "note": "In HSE06 these two charges are never the lowest together.", "HSE06": 0.43, "HISS": 0.86, "TASK": -0.13, "r²SCAN": -0.11}, {"member": "6.2 Å into the GaN from interface 2, the N face, (000-1), of GaN against Al₀.₅Ga₀.₅N (at N65, which was bonded to four Ga)", "note": "In HSE06 these two charges are never the lowest together.", "HSE06": 0.41, "HISS": 0.85, "TASK": -0.13, "r²SCAN": -0.12}], "agreement": {"margin": 0.05, "HISS against HSE06": {"on_each_member's_sign": {"agree": 6, "disagree": 0}, "on_each_pair's_order": {"agree": 8, "disagree": 0, "too_close_to_tell": 7}, "mean_difference": 0.435, "mean_absolute_difference_as_percent_of_the_mean_size": 115.5, "mean_absolute_difference_in_changes_between_members_as_percent_of_their_mean_size": 7.4}, "TASK against HSE06": {"on_each_member's_sign": {"agree": 0, "disagree": 6}, "on_each_pair's_order": {"agree": 9, "disagree": 0, "too_close_to_tell": 6}, "mean_difference": -0.588, "mean_absolute_difference_as_percent_of_the_mean_size": 156.2, "mean_absolute_difference_in_changes_between_members_as_percent_of_their_mean_size": 73.0}, "r²SCAN against HSE06": {"on_each_member's_sign": {"agree": 0, "disagree": 6}, "on_each_pair's_order": {"agree": 9, "disagree": 0, "too_close_to_tell": 6}, "mean_difference": -0.528, "mean_absolute_difference_as_percent_of_the_mean_size": 140.3, "mean_absolute_difference_in_changes_between_members_as_percent_of_their_mean_size": 10.7}}}, {"quantity": "the level +1/0, in eV over the valence edge of GaN", "methods_and_checks": ["Plane-wave PAW DFT, with waves that fade out about a cutoff of 510 eV and end at 561, the one k-point (¼, ¼, ¼) and 0.01 eV of Gaussian smearing. The meta-GGA r²SCAN and the screened hybrid HSE06 each relaxed all the atoms, at a fixed lattice. Each cell is a periodic stack of 200 to 350 atoms or so, and a charge's images are corrected for in a model of layered dielectrics. Each charge has the lowest form that a search found near that site with the charge kept at the defect. Where a level lies outside the stack's gap, one of its charges is only metastable, and may lie several eV over a form that gives its carrier to the bands. A layer's band edges are calculated apart, in the same functional on a k-mesh, and lined up by the potential at its inner atoms. They are the bulk material's, and lack a thin layer's confinement, though a monolayer's are those of the lone sheet. A crystal's have r²SCAN's shift from spin–orbit coupling, which nothing else has, and a glass's lie in the tails of its bands. Against 10 measured levels of dangling bonds at Si and SiC under SiO₂, HSE06 was 0.58 eV off on average (28% of the gap). That failed our check, as it did no better between like cases than predicting no change. On Si its +1/0 levels were on average 0.31 eV too low (28%), and its 0/−1 levels 0.13 eV too high (12%). On SiC those of a C adatom over a second-layer C, which may not be the measured centre, were 2.01 eV too high (62%). Against 46 measured levels of main-group defects in bulk crystals, placed in the middle of such stacks' channels, HSE06 gave a value for 43, and was 0.13 eV off on average (7% of the gap). That missed our marks, but beat predicting no change between like cases. Against 24 measured levels of transition metals placed likewise, HSE06 was 0.18 eV off on average (13% of the gap). That passed our check. Against 7 measured valence offsets of heterojunctions, HSE06 was 0.12 eV off on average (23% of their size). That missed our marks, but beat predicting no change between like cases. HSE06's isotropic hyperfine couplings were a median of 22% from 9 measured ones. That missed our marks, but beat predicting no change between like cases."], "members": [{"member": "6.1 Å into the Al₀.₅Ga₀.₅N from interface 1, the Ga face, (0001), of GaN under Al₀.₅Ga₀.₅N (at N233, which was bonded to two Al and two Ga)", "note": "Its own record counts from the other face of GaN, whose edge differs by -0.25 eV in HSE06.", "HSE06": 3.05, "HISS": 3.53, "TASK": 2.62, "r²SCAN": 2.39}, {"member": "4.1 Å into the Al₀.₅Ga₀.₅N from interface 2, the N face, (000-1), of GaN against Al₀.₅Ga₀.₅N (at N270, which was bonded to two Al and two Ga)", "HSE06": 3.11, "HISS": 3.59, "TASK": 2.69, "r²SCAN": 2.45}, {"member": "1.5 Å into the Al₀.₅Ga₀.₅N from interface 2, the N face, (000-1), of GaN against Al₀.₅Ga₀.₅N (at N297, which was bonded to two Al and two Ga)", "HSE06": 3.19, "HISS": 3.67, "TASK": 2.77, "r²SCAN": 2.53}, {"member": "0.9 Å into the GaN from interface 2, the N face, (000-1), of GaN against Al₀.₅Ga₀.₅N (at N1, which was bonded to three Ga and one Al)", "HSE06": 3.2, "HISS": 3.68, "TASK": 2.8, "r²SCAN": 2.54}, {"member": "3.6 Å into the GaN from interface 2, the N face, (000-1), of GaN against Al₀.₅Ga₀.₅N (at N41, which was bonded to four Ga)", "HSE06": 3.11, "HISS": 3.6, "TASK": 2.68, "r²SCAN": 2.44}, {"member": "6.2 Å into the GaN from interface 2, the N face, (000-1), of GaN against Al₀.₅Ga₀.₅N (at N65, which was bonded to four Ga)", "HSE06": 3.12, "HISS": 3.62, "TASK": 2.7, "r²SCAN": 2.45}], "agreement": {"margin": 0.05, "HISS against HSE06": {"on_each_member's_sign": {"agree": 6, "disagree": 0}, "on_each_pair's_order": {"agree": 10, "disagree": 0, "too_close_to_tell": 5}, "mean_difference": 0.485, "mean_absolute_difference_as_percent_of_the_mean_size": 15.5, "mean_absolute_difference_in_changes_between_members_as_percent_of_their_mean_size": 13.0}, "TASK against HSE06": {"on_each_member's_sign": {"agree": 6, "disagree": 0}, "on_each_pair's_order": {"agree": 11, "disagree": 0, "too_close_to_tell": 4}, "mean_difference": -0.42, "mean_absolute_difference_as_percent_of_the_mean_size": 13.4, "mean_absolute_difference_in_changes_between_members_as_percent_of_their_mean_size": 18.0}, "r²SCAN against HSE06": {"on_each_member's_sign": {"agree": 6, "disagree": 0}, "on_each_pair's_order": {"agree": 10, "disagree": 0, "too_close_to_tell": 5}, "mean_difference": -0.663, "mean_absolute_difference_as_percent_of_the_mean_size": 21.2, "mean_absolute_difference_in_changes_between_members_as_percent_of_their_mean_size": 8.0}}}, {"quantity": "the level 0/−1, in eV over the valence edge of GaN", "methods_and_checks": ["Plane-wave PAW DFT, with waves that fade out about a cutoff of 510 eV and end at 561, the one k-point (¼, ¼, ¼) and 0.01 eV of Gaussian smearing. The meta-GGA r²SCAN and the screened hybrid HSE06 each relaxed all the atoms, at a fixed lattice. Each cell is a periodic stack of 200 to 350 atoms or so, and a charge's images are corrected for in a model of layered dielectrics. Each charge has the lowest form that a search found near that site with the charge kept at the defect. Where a level lies outside the stack's gap, one of its charges is only metastable, and may lie several eV over a form that gives its carrier to the bands. A layer's band edges are calculated apart, in the same functional on a k-mesh, and lined up by the potential at its inner atoms. They are the bulk material's, and lack a thin layer's confinement, though a monolayer's are those of the lone sheet. A crystal's have r²SCAN's shift from spin–orbit coupling, which nothing else has, and a glass's lie in the tails of its bands. Against 10 measured levels of dangling bonds at Si and SiC under SiO₂, HSE06 was 0.58 eV off on average (28% of the gap). That failed our check, as it did no better between like cases than predicting no change. On Si its +1/0 levels were on average 0.31 eV too low (28%), and its 0/−1 levels 0.13 eV too high (12%). On SiC those of a C adatom over a second-layer C, which may not be the measured centre, were 2.01 eV too high (62%). Against 46 measured levels of main-group defects in bulk crystals, placed in the middle of such stacks' channels, HSE06 gave a value for 43, and was 0.13 eV off on average (7% of the gap). That missed our marks, but beat predicting no change between like cases. Against 24 measured levels of transition metals placed likewise, HSE06 was 0.18 eV off on average (13% of the gap). That passed our check. Against 7 measured valence offsets of heterojunctions, HSE06 was 0.12 eV off on average (23% of their size). That missed our marks, but beat predicting no change between like cases. HSE06's isotropic hyperfine couplings were a median of 22% from 9 measured ones. That missed our marks, but beat predicting no change between like cases."], "members": [{"member": "6.1 Å into the Al₀.₅Ga₀.₅N from interface 1, the Ga face, (0001), of GaN under Al₀.₅Ga₀.₅N (at N233, which was bonded to two Al and two Ga)", "note": "Its own record counts from the other face of GaN, whose edge differs by -0.25 eV in HSE06.", "HSE06": 3.31, "HISS": 3.83, "TASK": 2.95, "r²SCAN": 2.78}, {"member": "4.1 Å into the Al₀.₅Ga₀.₅N from interface 2, the N face, (000-1), of GaN against Al₀.₅Ga₀.₅N (at N270, which was bonded to two Al and two Ga)", "HSE06": 3.37, "HISS": 3.89, "TASK": 3.0, "r²SCAN": 2.83}, {"member": "1.5 Å into the Al₀.₅Ga₀.₅N from interface 2, the N face, (000-1), of GaN against Al₀.₅Ga₀.₅N (at N297, which was bonded to two Al and two Ga)", "HSE06": 3.43, "HISS": 3.94, "TASK": 3.06, "r²SCAN": 2.89}, {"member": "0.9 Å into the GaN from interface 2, the N face, (000-1), of GaN against Al₀.₅Ga₀.₅N (at N1, which was bonded to three Ga and one Al)", "HSE06": 3.35, "HISS": 3.85, "TASK": 2.96, "r²SCAN": 2.8}, {"member": "3.6 Å into the GaN from interface 2, the N face, (000-1), of GaN against Al₀.₅Ga₀.₅N (at N41, which was bonded to four Ga)", "HSE06": 3.17, "HISS": 3.66, "TASK": 2.73, "r²SCAN": 2.6}, {"member": "6.2 Å into the GaN from interface 2, the N face, (000-1), of GaN against Al₀.₅Ga₀.₅N (at N65, which was bonded to four Ga)", "HSE06": 3.18, "HISS": 3.68, "TASK": 2.73, "r²SCAN": 2.6}], "agreement": {"margin": 0.05, "HISS against HSE06": {"on_each_member's_sign": {"agree": 6, "disagree": 0}, "on_each_pair's_order": {"agree": 11, "disagree": 0, "too_close_to_tell": 4}, "mean_difference": 0.507, "mean_absolute_difference_as_percent_of_the_mean_size": 15.3, "mean_absolute_difference_in_changes_between_members_as_percent_of_their_mean_size": 11.5}, "TASK against HSE06": {"on_each_member's_sign": {"agree": 6, "disagree": 0}, "on_each_pair's_order": {"agree": 11, "disagree": 0, "too_close_to_tell": 4}, "mean_difference": -0.397, "mean_absolute_difference_as_percent_of_the_mean_size": 12.0, "mean_absolute_difference_in_changes_between_members_as_percent_of_their_mean_size": 35.6}, "r²SCAN against HSE06": {"on_each_member's_sign": {"agree": 6, "disagree": 0}, "on_each_pair's_order": {"agree": 11, "disagree": 0, "too_close_to_tell": 4}, "mean_difference": -0.552, "mean_absolute_difference_as_percent_of_the_mean_size": 16.7, "mean_absolute_difference_in_changes_between_members_as_percent_of_their_mean_size": 18.3}}}, {"quantity": "the formation energy of charge +3, in eV, with atoms exchanged with their elements and the Fermi level at the valence edge of GaN", "methods_and_checks": ["Plane-wave PAW DFT, with waves that fade out about a cutoff of 510 eV and end at 561, the one k-point (¼, ¼, ¼) and 0.01 eV of Gaussian smearing. The meta-GGA r²SCAN and the screened hybrid HSE06 each relaxed all the atoms, at a fixed lattice. Each cell is a periodic stack of 200 to 350 atoms or so, and a charge's images are corrected for in a model of layered dielectrics. Each charge has the lowest form that a search found near that site with the charge kept at the defect. Where a level lies outside the stack's gap, one of its charges is only metastable, and may lie several eV over a form that gives its carrier to the bands. A layer's band edges are calculated apart, in the same functional on a k-mesh, and lined up by the potential at its inner atoms. They are the bulk material's, and lack a thin layer's confinement, though a monolayer's are those of the lone sheet. A crystal's have r²SCAN's shift from spin–orbit coupling, which nothing else has, and a glass's lie in the tails of its bands. Against 10 measured levels of dangling bonds at Si and SiC under SiO₂, HSE06 was 0.58 eV off on average (28% of the gap). That failed our check, as it did no better between like cases than predicting no change. On Si its +1/0 levels were on average 0.31 eV too low (28%), and its 0/−1 levels 0.13 eV too high (12%). On SiC those of a C adatom over a second-layer C, which may not be the measured centre, were 2.01 eV too high (62%). Against 46 measured levels of main-group defects in bulk crystals, placed in the middle of such stacks' channels, HSE06 gave a value for 43, and was 0.13 eV off on average (7% of the gap). That missed our marks, but beat predicting no change between like cases. Against 24 measured levels of transition metals placed likewise, HSE06 was 0.18 eV off on average (13% of the gap). That passed our check. Against 7 measured valence offsets of heterojunctions, HSE06 was 0.12 eV off on average (23% of their size). That missed our marks, but beat predicting no change between like cases. HSE06's isotropic hyperfine couplings were a median of 22% from 9 measured ones. That missed our marks, but beat predicting no change between like cases."], "members": [{"member": "6.1 Å into the Al₀.₅Ga₀.₅N from interface 1, the Ga face, (0001), of GaN under Al₀.₅Ga₀.₅N (at N233, which was bonded to two Al and two Ga)", "note": "Its own record counts from the other face of GaN, whose edge differs by -0.25 eV in HSE06.", "HSE06": 1.4, "HISS": 0.55, "r²SCAN": 3.33}, {"member": "4.1 Å into the Al₀.₅Ga₀.₅N from interface 2, the N face, (000-1), of GaN against Al₀.₅Ga₀.₅N (at N270, which was bonded to two Al and two Ga)", "HSE06": 1.2, "HISS": 0.38, "r²SCAN": 3.16}, {"member": "1.5 Å into the Al₀.₅Ga₀.₅N from interface 2, the N face, (000-1), of GaN against Al₀.₅Ga₀.₅N (at N297, which was bonded to two Al and two Ga)", "HSE06": 1.02, "HISS": 0.21, "r²SCAN": 2.95}, {"member": "0.9 Å into the GaN from interface 2, the N face, (000-1), of GaN against Al₀.₅Ga₀.₅N (at N1, which was bonded to three Ga and one Al)", "HSE06": 0.34, "HISS": -0.46, "r²SCAN": 2.23}, {"member": "3.6 Å into the GaN from interface 2, the N face, (000-1), of GaN against Al₀.₅Ga₀.₅N (at N41, which was bonded to four Ga)", "HSE06": 0.11, "HISS": -0.69, "r²SCAN": 2.01}, {"member": "6.2 Å into the GaN from interface 2, the N face, (000-1), of GaN against Al₀.₅Ga₀.₅N (at N65, which was bonded to four Ga)", "HSE06": 0.17, "HISS": -0.66, "r²SCAN": 2.04}], "agreement": {"margin": 0.05, "all methods": {"on_each_member's_sign": {"agree": 3, "disagree": 3}, "on_each_pair's_order": {"agree": 14, "disagree": 0, "too_close_to_tell": 1}}, "HISS against HSE06": {"on_each_member's_sign": {"agree": 3, "disagree": 3}, "on_each_pair's_order": {"agree": 14, "disagree": 0, "too_close_to_tell": 1}, "mean_difference": -0.818, "mean_absolute_difference_as_percent_of_the_mean_size": 115.8, "mean_absolute_difference_in_changes_between_members_as_percent_of_their_mean_size": 3.4}, "r²SCAN against HSE06": {"on_each_member's_sign": {"agree": 6, "disagree": 0}, "on_each_pair's_order": {"agree": 14, "disagree": 0, "too_close_to_tell": 1}, "mean_difference": 1.91, "mean_absolute_difference_as_percent_of_the_mean_size": 270.8, "mean_absolute_difference_in_changes_between_members_as_percent_of_their_mean_size": 5.9}}}, {"quantity": "the formation energy of charge +2, in eV, with atoms exchanged with their elements and the Fermi level at the valence edge of GaN", "methods_and_checks": ["Plane-wave PAW DFT, with waves that fade out about a cutoff of 510 eV and end at 561, the one k-point (¼, ¼, ¼) and 0.01 eV of Gaussian smearing. The meta-GGA r²SCAN and the screened hybrid HSE06 each relaxed all the atoms, at a fixed lattice. Each cell is a periodic stack of 200 to 350 atoms or so, and a charge's images are corrected for in a model of layered dielectrics. Each charge has the lowest form that a search found near that site with the charge kept at the defect. Where a level lies outside the stack's gap, one of its charges is only metastable, and may lie several eV over a form that gives its carrier to the bands. A layer's band edges are calculated apart, in the same functional on a k-mesh, and lined up by the potential at its inner atoms. They are the bulk material's, and lack a thin layer's confinement, though a monolayer's are those of the lone sheet. A crystal's have r²SCAN's shift from spin–orbit coupling, which nothing else has, and a glass's lie in the tails of its bands. Against 10 measured levels of dangling bonds at Si and SiC under SiO₂, HSE06 was 0.58 eV off on average (28% of the gap). That failed our check, as it did no better between like cases than predicting no change. On Si its +1/0 levels were on average 0.31 eV too low (28%), and its 0/−1 levels 0.13 eV too high (12%). On SiC those of a C adatom over a second-layer C, which may not be the measured centre, were 2.01 eV too high (62%). Against 46 measured levels of main-group defects in bulk crystals, placed in the middle of such stacks' channels, HSE06 gave a value for 43, and was 0.13 eV off on average (7% of the gap). That missed our marks, but beat predicting no change between like cases. Against 24 measured levels of transition metals placed likewise, HSE06 was 0.18 eV off on average (13% of the gap). That passed our check. Against 7 measured valence offsets of heterojunctions, HSE06 was 0.12 eV off on average (23% of their size). That missed our marks, but beat predicting no change between like cases. HSE06's isotropic hyperfine couplings were a median of 22% from 9 measured ones. That missed our marks, but beat predicting no change between like cases."], "members": [{"member": "6.1 Å into the Al₀.₅Ga₀.₅N from interface 1, the Ga face, (0001), of GaN under Al₀.₅Ga₀.₅N (at N233, which was bonded to two Al and two Ga)", "note": "Its own record counts from the other face of GaN, whose edge differs by -0.25 eV in HSE06.", "HSE06": 1.74, "HISS": 1.29, "r²SCAN": 3.06}, {"member": "4.1 Å into the Al₀.₅Ga₀.₅N from interface 2, the N face, (000-1), of GaN against Al₀.₅Ga₀.₅N (at N270, which was bonded to two Al and two Ga)", "HSE06": 1.62, "HISS": 1.19, "r²SCAN": 2.96}, {"member": "1.5 Å into the Al₀.₅Ga₀.₅N from interface 2, the N face, (000-1), of GaN against Al₀.₅Ga₀.₅N (at N297, which was bonded to two Al and two Ga)", "HSE06": 1.5, "HISS": 1.08, "r²SCAN": 2.83}, {"member": "0.9 Å into the GaN from interface 2, the N face, (000-1), of GaN against Al₀.₅Ga₀.₅N (at N1, which was bonded to three Ga and one Al)", "HSE06": 0.98, "HISS": 0.58, "r²SCAN": 2.28}, {"member": "3.6 Å into the GaN from interface 2, the N face, (000-1), of GaN against Al₀.₅Ga₀.₅N (at N41, which was bonded to four Ga)", "HSE06": 0.66, "HISS": 0.25, "r²SCAN": 1.95}, {"member": "6.2 Å into the GaN from interface 2, the N face, (000-1), of GaN against Al₀.₅Ga₀.₅N (at N65, which was bonded to four Ga)", "HSE06": 0.67, "HISS": 0.25, "r²SCAN": 1.95}], "agreement": {"margin": 0.05, "all methods": {"on_each_member's_sign": {"agree": 6, "disagree": 0}, "on_each_pair's_order": {"agree": 14, "disagree": 0, "too_close_to_tell": 1}}, "HISS against HSE06": {"on_each_member's_sign": {"agree": 6, "disagree": 0}, "on_each_pair's_order": {"agree": 14, "disagree": 0, "too_close_to_tell": 1}, "mean_difference": -0.422, "mean_absolute_difference_as_percent_of_the_mean_size": 35.3, "mean_absolute_difference_in_changes_between_members_as_percent_of_their_mean_size": 3.5}, "r²SCAN against HSE06": {"on_each_member's_sign": {"agree": 6, "disagree": 0}, "on_each_pair's_order": {"agree": 14, "disagree": 0, "too_close_to_tell": 1}, "mean_difference": 1.31, "mean_absolute_difference_as_percent_of_the_mean_size": 109.6, "mean_absolute_difference_in_changes_between_members_as_percent_of_their_mean_size": 5.0}}}, {"quantity": "the formation energy of charge +1, in eV, with atoms exchanged with their elements and the Fermi level at the valence edge of GaN", "methods_and_checks": ["Plane-wave PAW DFT, with waves that fade out about a cutoff of 510 eV and end at 561, the one k-point (¼, ¼, ¼) and 0.01 eV of Gaussian smearing. The meta-GGA r²SCAN and the screened hybrid HSE06 each relaxed all the atoms, at a fixed lattice. Each cell is a periodic stack of 200 to 350 atoms or so, and a charge's images are corrected for in a model of layered dielectrics. Each charge has the lowest form that a search found near that site with the charge kept at the defect. Where a level lies outside the stack's gap, one of its charges is only metastable, and may lie several eV over a form that gives its carrier to the bands. A layer's band edges are calculated apart, in the same functional on a k-mesh, and lined up by the potential at its inner atoms. They are the bulk material's, and lack a thin layer's confinement, though a monolayer's are those of the lone sheet. A crystal's have r²SCAN's shift from spin–orbit coupling, which nothing else has, and a glass's lie in the tails of its bands. Against 10 measured levels of dangling bonds at Si and SiC under SiO₂, HSE06 was 0.58 eV off on average (28% of the gap). That failed our check, as it did no better between like cases than predicting no change. On Si its +1/0 levels were on average 0.31 eV too low (28%), and its 0/−1 levels 0.13 eV too high (12%). On SiC those of a C adatom over a second-layer C, which may not be the measured centre, were 2.01 eV too high (62%). Against 46 measured levels of main-group defects in bulk crystals, placed in the middle of such stacks' channels, HSE06 gave a value for 43, and was 0.13 eV off on average (7% of the gap). That missed our marks, but beat predicting no change between like cases. Against 24 measured levels of transition metals placed likewise, HSE06 was 0.18 eV off on average (13% of the gap). That passed our check. Against 7 measured valence offsets of heterojunctions, HSE06 was 0.12 eV off on average (23% of their size). That missed our marks, but beat predicting no change between like cases. HSE06's isotropic hyperfine couplings were a median of 22% from 9 measured ones. That missed our marks, but beat predicting no change between like cases."], "members": [{"member": "6.1 Å into the Al₀.₅Ga₀.₅N from interface 1, the Ga face, (0001), of GaN under Al₀.₅Ga₀.₅N (at N233, which was bonded to two Al and two Ga)", "note": "Its own record counts from the other face of GaN, whose edge differs by -0.25 eV in HSE06.", "HSE06": 2.0, "HISS": 2.0, "r²SCAN": 2.8}, {"member": "4.1 Å into the Al₀.₅Ga₀.₅N from interface 2, the N face, (000-1), of GaN against Al₀.₅Ga₀.₅N (at N270, which was bonded to two Al and two Ga)", "HSE06": 1.95, "HISS": 1.95, "r²SCAN": 2.76}, {"member": "1.5 Å into the Al₀.₅Ga₀.₅N from interface 2, the N face, (000-1), of GaN against Al₀.₅Ga₀.₅N (at N297, which was bonded to two Al and two Ga)", "HSE06": 1.89, "HISS": 1.89, "r²SCAN": 2.69}, {"member": "0.9 Å into the GaN from interface 2, the N face, (000-1), of GaN against Al₀.₅Ga₀.₅N (at N1, which was bonded to three Ga and one Al)", "HSE06": 1.43, "HISS": 1.45, "r²SCAN": 2.2}, {"member": "3.6 Å into the GaN from interface 2, the N face, (000-1), of GaN against Al₀.₅Ga₀.₅N (at N41, which was bonded to four Ga)", "HSE06": 1.09, "HISS": 1.11, "r²SCAN": 1.84}, {"member": "6.2 Å into the GaN from interface 2, the N face, (000-1), of GaN against Al₀.₅Ga₀.₅N (at N65, which was bonded to four Ga)", "HSE06": 1.07, "HISS": 1.09, "r²SCAN": 1.83}], "agreement": {"margin": 0.05, "all methods": {"on_each_member's_sign": {"agree": 6, "disagree": 0}, "on_each_pair's_order": {"agree": 13, "disagree": 0, "too_close_to_tell": 2}}, "HISS against HSE06": {"on_each_member's_sign": {"agree": 6, "disagree": 0}, "on_each_pair's_order": {"agree": 13, "disagree": 0, "too_close_to_tell": 2}, "mean_difference": 0.01, "mean_absolute_difference_as_percent_of_the_mean_size": 0.6, "mean_absolute_difference_in_changes_between_members_as_percent_of_their_mean_size": 2.3}, "r²SCAN against HSE06": {"on_each_member's_sign": {"agree": 6, "disagree": 0}, "on_each_pair's_order": {"agree": 13, "disagree": 0, "too_close_to_tell": 2}, "mean_difference": 0.782, "mean_absolute_difference_as_percent_of_the_mean_size": 49.7, "mean_absolute_difference_in_changes_between_members_as_percent_of_their_mean_size": 5.9}}}, {"quantity": "the formation energy of charge 0, in eV, with atoms exchanged with their elements", "methods_and_checks": ["Plane-wave PAW DFT, with waves that fade out about a cutoff of 510 eV and end at 561, the one k-point (¼, ¼, ¼) and 0.01 eV of Gaussian smearing. The meta-GGA r²SCAN and the screened hybrid HSE06 each relaxed all the atoms, at a fixed lattice. Each cell is a periodic stack of 200 to 350 atoms or so, and a charge's images are corrected for in a model of layered dielectrics. Each charge has the lowest form that a search found near that site with the charge kept at the defect. Where a level lies outside the stack's gap, one of its charges is only metastable, and may lie several eV over a form that gives its carrier to the bands. A layer's band edges are calculated apart, in the same functional on a k-mesh, and lined up by the potential at its inner atoms. They are the bulk material's, and lack a thin layer's confinement, though a monolayer's are those of the lone sheet. A crystal's have r²SCAN's shift from spin–orbit coupling, which nothing else has, and a glass's lie in the tails of its bands. Against 10 measured levels of dangling bonds at Si and SiC under SiO₂, HSE06 was 0.58 eV off on average (28% of the gap). That failed our check, as it did no better between like cases than predicting no change. On Si its +1/0 levels were on average 0.31 eV too low (28%), and its 0/−1 levels 0.13 eV too high (12%). On SiC those of a C adatom over a second-layer C, which may not be the measured centre, were 2.01 eV too high (62%). Against 46 measured levels of main-group defects in bulk crystals, placed in the middle of such stacks' channels, HSE06 gave a value for 43, and was 0.13 eV off on average (7% of the gap). That missed our marks, but beat predicting no change between like cases. Against 24 measured levels of transition metals placed likewise, HSE06 was 0.18 eV off on average (13% of the gap). That passed our check. Against 7 measured valence offsets of heterojunctions, HSE06 was 0.12 eV off on average (23% of their size). That missed our marks, but beat predicting no change between like cases. HSE06's isotropic hyperfine couplings were a median of 22% from 9 measured ones. That missed our marks, but beat predicting no change between like cases."], "members": [{"member": "6.1 Å into the Al₀.₅Ga₀.₅N from interface 1, the Ga face, (0001), of GaN under Al₀.₅Ga₀.₅N (at N233, which was bonded to two Al and two Ga)", "note": "Its own record counts from the other face of GaN, whose edge differs by -0.25 eV in HSE06.", "HSE06": 5.05, "HISS": 5.53, "r²SCAN": 5.2}, {"member": "4.1 Å into the Al₀.₅Ga₀.₅N from interface 2, the N face, (000-1), of GaN against Al₀.₅Ga₀.₅N (at N270, which was bonded to two Al and two Ga)", "HSE06": 5.06, "HISS": 5.54, "r²SCAN": 5.21}, {"member": "1.5 Å into the Al₀.₅Ga₀.₅N from interface 2, the N face, (000-1), of GaN against Al₀.₅Ga₀.₅N (at N297, which was bonded to two Al and two Ga)", "HSE06": 5.08, "HISS": 5.56, "r²SCAN": 5.23}, {"member": "0.9 Å into the GaN from interface 2, the N face, (000-1), of GaN against Al₀.₅Ga₀.₅N (at N1, which was bonded to three Ga and one Al)", "HSE06": 4.62, "HISS": 5.13, "r²SCAN": 4.74}, {"member": "3.6 Å into the GaN from interface 2, the N face, (000-1), of GaN against Al₀.₅Ga₀.₅N (at N41, which was bonded to four Ga)", "HSE06": 4.19, "HISS": 4.71, "r²SCAN": 4.28}, {"member": "6.2 Å into the GaN from interface 2, the N face, (000-1), of GaN against Al₀.₅Ga₀.₅N (at N65, which was bonded to four Ga)", "HSE06": 4.19, "HISS": 4.72, "r²SCAN": 4.27}], "agreement": {"margin": 0.05, "all methods": {"on_each_member's_sign": {"agree": 6, "disagree": 0}, "on_each_pair's_order": {"agree": 11, "disagree": 0, "too_close_to_tell": 4}}, "HISS against HSE06": {"on_each_member's_sign": {"agree": 6, "disagree": 0}, "on_each_pair's_order": {"agree": 11, "disagree": 0, "too_close_to_tell": 4}, "mean_difference": 0.5, "mean_absolute_difference_as_percent_of_the_mean_size": 10.6, "mean_absolute_difference_in_changes_between_members_as_percent_of_their_mean_size": 5.3}, "r²SCAN against HSE06": {"on_each_member's_sign": {"agree": 6, "disagree": 0}, "on_each_pair's_order": {"agree": 11, "disagree": 0, "too_close_to_tell": 4}, "mean_difference": 0.123, "mean_absolute_difference_as_percent_of_the_mean_size": 2.6, "mean_absolute_difference_in_changes_between_members_as_percent_of_their_mean_size": 7.5}}}, {"quantity": "the formation energy of charge −1, in eV, with atoms exchanged with their elements and the Fermi level at the valence edge of GaN", "methods_and_checks": ["Plane-wave PAW DFT, with waves that fade out about a cutoff of 510 eV and end at 561, the one k-point (¼, ¼, ¼) and 0.01 eV of Gaussian smearing. The meta-GGA r²SCAN and the screened hybrid HSE06 each relaxed all the atoms, at a fixed lattice. Each cell is a periodic stack of 200 to 350 atoms or so, and a charge's images are corrected for in a model of layered dielectrics. Each charge has the lowest form that a search found near that site with the charge kept at the defect. Where a level lies outside the stack's gap, one of its charges is only metastable, and may lie several eV over a form that gives its carrier to the bands. A layer's band edges are calculated apart, in the same functional on a k-mesh, and lined up by the potential at its inner atoms. They are the bulk material's, and lack a thin layer's confinement, though a monolayer's are those of the lone sheet. A crystal's have r²SCAN's shift from spin–orbit coupling, which nothing else has, and a glass's lie in the tails of its bands. Against 10 measured levels of dangling bonds at Si and SiC under SiO₂, HSE06 was 0.58 eV off on average (28% of the gap). That failed our check, as it did no better between like cases than predicting no change. On Si its +1/0 levels were on average 0.31 eV too low (28%), and its 0/−1 levels 0.13 eV too high (12%). On SiC those of a C adatom over a second-layer C, which may not be the measured centre, were 2.01 eV too high (62%). Against 46 measured levels of main-group defects in bulk crystals, placed in the middle of such stacks' channels, HSE06 gave a value for 43, and was 0.13 eV off on average (7% of the gap). That missed our marks, but beat predicting no change between like cases. Against 24 measured levels of transition metals placed likewise, HSE06 was 0.18 eV off on average (13% of the gap). That passed our check. Against 7 measured valence offsets of heterojunctions, HSE06 was 0.12 eV off on average (23% of their size). That missed our marks, but beat predicting no change between like cases. HSE06's isotropic hyperfine couplings were a median of 22% from 9 measured ones. That missed our marks, but beat predicting no change between like cases."], "members": [{"member": "6.1 Å into the Al₀.₅Ga₀.₅N from interface 1, the Ga face, (0001), of GaN under Al₀.₅Ga₀.₅N (at N233, which was bonded to two Al and two Ga)", "note": "Its own record counts from the other face of GaN, whose edge differs by -0.25 eV in HSE06.", "HSE06": 8.36, "HISS": 9.37, "r²SCAN": 7.98}, {"member": "4.1 Å into the Al₀.₅Ga₀.₅N from interface 2, the N face, (000-1), of GaN against Al₀.₅Ga₀.₅N (at N270, which was bonded to two Al and two Ga)", "HSE06": 8.44, "HISS": 9.43, "r²SCAN": 8.05}, {"member": "1.5 Å into the Al₀.₅Ga₀.₅N from interface 2, the N face, (000-1), of GaN against Al₀.₅Ga₀.₅N (at N297, which was bonded to two Al and two Ga)", "HSE06": 8.51, "HISS": 9.5, "r²SCAN": 8.12}, {"member": "0.9 Å into the GaN from interface 2, the N face, (000-1), of GaN against Al₀.₅Ga₀.₅N (at N1, which was bonded to three Ga and one Al)", "HSE06": 7.98, "HISS": 8.99, "r²SCAN": 7.53}, {"member": "3.6 Å into the GaN from interface 2, the N face, (000-1), of GaN against Al₀.₅Ga₀.₅N (at N41, which was bonded to four Ga)", "HSE06": 7.36, "HISS": 8.37, "r²SCAN": 6.88}, {"member": "6.2 Å into the GaN from interface 2, the N face, (000-1), of GaN against Al₀.₅Ga₀.₅N (at N65, which was bonded to four Ga)", "HSE06": 7.37, "HISS": 8.39, "r²SCAN": 6.87}], "agreement": {"margin": 0.05, "all methods": {"on_each_member's_sign": {"agree": 6, "disagree": 0}, "on_each_pair's_order": {"agree": 14, "disagree": 0, "too_close_to_tell": 1}}, "HISS against HSE06": {"on_each_member's_sign": {"agree": 6, "disagree": 0}, "on_each_pair's_order": {"agree": 14, "disagree": 0, "too_close_to_tell": 1}, "mean_difference": 1.0, "mean_absolute_difference_as_percent_of_the_mean_size": 12.6, "mean_absolute_difference_in_changes_between_members_as_percent_of_their_mean_size": 2.2}, "r²SCAN against HSE06": {"on_each_member's_sign": {"agree": 6, "disagree": 0}, "on_each_pair's_order": {"agree": 14, "disagree": 0, "too_close_to_tell": 1}, "mean_difference": -0.432, "mean_absolute_difference_as_percent_of_the_mean_size": 5.4, "mean_absolute_difference_in_changes_between_members_as_percent_of_their_mean_size": 10.0}}}]}